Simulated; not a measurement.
{"formula": "Ba(O2)F3", "space_group": "P-1", "property": "infrared spectrum", "method": {"name": "r²SCAN+rVV10, from the harmonic vibrations at Γ and the Born charges, with those charges from Berry phases, and with the electronic permittivity in HSE06", "program": "dft", "known_error": "In our tests of r²SCAN on 200 measured infrared and Raman lines of 41 crystals, half of the frequencies were within 1.6% and nine in ten within 7%, soft ones worst, but no intensity was compared with a measurement; none of those tests was on a magnet."}, "notes": ["In our tests HSE06's electronic permittivity was 5% below the measured one in MnO, and 7 to 25% below PBEsol+U's in four oxides.", "By symmetry, the optical modes are 18Ag, seen in Raman spectra alone; and 15Au, seen in infrared spectra alone.", "Only a few kinds of bond are examined in naming a mode's motion, so it may also stretch others.", "The lines are at their harmonic, transverse frequencies. Stability away from Γ wasn't calculated. Intensities are areas, averaged over directions and for a mole of the formula as it's written. A relative one has the largest as 100, and is null where symmetry forbids the line. Only the main shares of the kinetic energy are given.", "The remaining notes are on the crystal's structure and ground state.", "Where the moments lie on non-metals, the gap in r²SCAN+rVV10 can be far narrower than a hybrid functional's.", "r²SCAN+rVV10 can choose the wrong magnetic order, or give one to a crystal that really has none."], "caution": "Some of these results are doubtful; see the notes after them.", "structure": {"cell": {"a": 4.084, "b": 6.411, "c": 7.7, "alpha": 89.3, "beta": 97.71, "gamma": 90.39}, "sites": [["Ba", "2i", 0.2233, 0.2492, 0.3898], ["O", "2i", 0.1256, 0.2523, 0.9365], ["O", "2i", 0.287, 0.302, 0.8294], ["F", "2i", 0.2298, 0.6477, 0.4196], ["F", "2i", 0.2982, 0.0037, 0.6754], ["F", "2i", 0.3312, 0.5888, 0.828]], "relaxed_in": "r²SCAN+rVV10", "starting_structure": "a calculated one from the Alexandria database"}, "values": {"infrared_active_lines": 15, "strongest_line_cm-1": 463, "its_intensity_km_per_mol": 257, "total_intensity_km_per_mol": 1588, "highest_polar_longitudinal_frequency_cm-1": 1672, "lines": [{"frequency_cm-1": 65, "symmetry": "Ag", "relative_intensity": null, "raman_active": true, "kinetic_energy": "Ba 53%, O 33%"}, {"frequency_cm-1": 70, "symmetry": "Ag", "relative_intensity": null, "raman_active": true, "kinetic_energy": "O 64%, Ba 29%"}, {"frequency_cm-1": 71, "symmetry": "Au", "relative_intensity": 0, "raman_active": false, "kinetic_energy": "O 82%", "motion": "shifts O₂ groups"}, {"frequency_cm-1": 80, "symmetry": "Ag", "relative_intensity": null, "raman_active": true, "kinetic_energy": "Ba 68%, F 18%"}, {"frequency_cm-1": 91, "symmetry": "Ag", "relative_intensity": null, "raman_active": true, "kinetic_energy": "O 47%, F 28%, Ba 24%"}, {"frequency_cm-1": 109, "symmetry": "Au", "relative_intensity": 0, "raman_active": false, "kinetic_energy": "O 52%, F 27%, Ba 21%"}, {"frequency_cm-1": 120, "symmetry": "Ag", "relative_intensity": null, "raman_active": true, "kinetic_energy": "O 52%, F 25%, Ba 23%"}, {"frequency_cm-1": 125, "symmetry": "Au", "relative_intensity": 6, "raman_active": false, "kinetic_energy": "O 41%, F 39%, Ba 20%"}, {"frequency_cm-1": 133, "symmetry": "Ag", "relative_intensity": null, "raman_active": true, "kinetic_energy": "F 57%, O 36%"}, {"frequency_cm-1": 135, "symmetry": "Au", "relative_intensity": 34, "raman_active": false, "kinetic_energy": "F 61%, O 35%"}, {"frequency_cm-1": 145, "symmetry": "Au", "relative_intensity": 5, "raman_active": false, "kinetic_energy": "F 55%, O 37%"}, {"frequency_cm-1": 148, "symmetry": "Ag", "relative_intensity": null, "raman_active": true, "kinetic_energy": "F 40%, Ba 34%, O 26%"}, {"frequency_cm-1": 153, "symmetry": "Ag", "relative_intensity": null, "raman_active": true, "kinetic_energy": "F 42%, Ba 29%, O 29%"}, {"frequency_cm-1": 174, "symmetry": "Au", "relative_intensity": 60, "raman_active": false, "kinetic_energy": "F 76%"}, {"frequency_cm-1": 177, "symmetry": "Au", "relative_intensity": 45, "raman_active": false, "kinetic_energy": "F 51%, O 48%"}, {"frequency_cm-1": 178, "symmetry": "Ag", "relative_intensity": null, "raman_active": true, "kinetic_energy": "F 71%, O 28%"}, {"frequency_cm-1": 188, "symmetry": "Ag", "relative_intensity": null, "raman_active": true, "kinetic_energy": "F 77%, Ba 17%"}, {"frequency_cm-1": 200, "symmetry": "Au", "relative_intensity": 88, "raman_active": false, "kinetic_energy": "F 80%, Ba 17%"}, {"frequency_cm-1": 211, "symmetry": "Ag", "relative_intensity": null, "raman_active": true, "kinetic_energy": "F 88%"}, {"frequency_cm-1": 212, "symmetry": "Au", "relative_intensity": 45, "raman_active": false, "kinetic_energy": "F 81%"}, {"frequency_cm-1": 217, "symmetry": "Ag", "relative_intensity": null, "raman_active": true, "kinetic_energy": "F 74%, O 22%"}, {"frequency_cm-1": 223, "symmetry": "Au", "relative_intensity": 86, "raman_active": false, "kinetic_energy": "F 76%"}, {"frequency_cm-1": 227, "symmetry": "Au", "relative_intensity": 40, "raman_active": false, "kinetic_energy": "F 93%"}, {"frequency_cm-1": 235, "symmetry": "Ag", "relative_intensity": null, "raman_active": true, "kinetic_energy": "F 86%"}, {"frequency_cm-1": 247, "symmetry": "Ag", "relative_intensity": null, "raman_active": true, "kinetic_energy": "F 95%"}, {"frequency_cm-1": 258, "symmetry": "Ag", "relative_intensity": null, "raman_active": true, "kinetic_energy": "F 88%"}, {"frequency_cm-1": 289, "symmetry": "Au", "relative_intensity": 18, "raman_active": false, "kinetic_energy": "F 82%"}, {"frequency_cm-1": 320, "symmetry": "Ag", "relative_intensity": null, "raman_active": true, "kinetic_energy": "F 75%, O 24%"}, {"frequency_cm-1": 337, "symmetry": "Au", "relative_intensity": 7, "raman_active": false, "kinetic_energy": "F 79%, O 20%"}, {"frequency_cm-1": 463, "symmetry": "Au", "relative_intensity": 100, "raman_active": false, "kinetic_energy": "O 82%, F 18%", "motion": "turns O₂ groups"}, {"frequency_cm-1": 468, "symmetry": "Ag", "relative_intensity": null, "raman_active": true, "kinetic_energy": "O 86%", "motion": "turns O₂ groups"}, {"frequency_cm-1": 1654, "symmetry": "Ag", "relative_intensity": null, "raman_active": true, "kinetic_energy": "O 100%", "motion": "stretches O–O"}, {"frequency_cm-1": 1659, "symmetry": "Au", "relative_intensity": 81, "raman_active": false, "kinetic_energy": "O 100%", "motion": "stretches O–O"}]}, "ground_state": {"method": "r²SCAN+rVV10", "program": "dft", "energy_above_hull_meV_per_atom": 60, "magnetic_order": "antiferromagnetic"}, "notes_on_the_results": {"notes": ["The second strongest line, at 200 cm⁻¹, is 88% as strong as the strongest, so a small error could make them change places.", "The Born charges, as means over directions and each element's atoms, are 2.67 for Ba, 0.55 for O and −1.26 for F. A line's dipole needn't follow from the mean Born charges, since their principal values run from −1.07 to 2.50 for O and from −2.32 to −0.68 for F."]}, "run_times": {"this_property": ["r²SCAN+rVV10 finite-difference Γ-point phonons with their ground state (24 atoms, 60 k-points, spin-polarised): 37 min on 16 vCPUs (Intel Xeon).", "r²SCAN+rVV10 single point with Berry-phase polarisation, 37 runs (24 atoms, 150 k-points, spin-polarised): 32 s to 2.0 min each on 16 vCPUs, summing to 37 min.", "HSE06 single point (24 atoms, 24 k-points, spin-polarised): 51 s on 16 vCPUs (AMD EPYC).", "HSE06 DFPT permittivity and Born charges with their ground state (24 atoms, 24 k-points, further k-points of its own for the field's response, spin-polarised): 9.0 min on 32 vCPUs (Intel Xeon).", "Together these used 25 vCPU-hours."]}}